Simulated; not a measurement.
{"formula": "C10H10Cl4N6Zn", "space_group": "Cmc2_1", "property": "orbital make-up of the electronic states", "method": {"name": "r²SCAN+rVV10, with Löwdin's projections of the states", "program": "our DFT code", "known_error": "In our tests on 61 crystals, our DFT code and VASP agreed within 0.05 eV on a centre and 1 point on a share nine times in ten, but another choice of orbitals often changes a share by 10 to 60% of itself, and typically moves a centre by 0.1 eV, or by 0.3 for an early metal's d and 0.7 for a metal's p."}, "notes": ["Our DFT code projects the states on free atoms' orbitals, made orthogonal by Löwdin's method, and our own script averages over energy, so counts and shares are approximate.", "A shell's centre is the mean energy of the middle 80% of its filled states, over all its element's atoms, and its marks are the means around their 10% and 90% points. Its count includes its share of the bonds, so a formally empty shell has one too.", "In our tests against measurement (in arXiv:1505.05245 and arXiv:2007.11150), r²SCAN put the d states of Zn and Cd 1.6 to 3.2 eV too high.", "Energies are from the valence-band top, and states are counted down to −12 eV, or −17 for Zn 3d. A shell may have gaps between its marks, so its centre is a mean and needn't be a level. Weight in a distant band can pull a mark far out, and the centre too.", "The shares of the highest filled and the lowest empty state are means over any states that are degenerate with them. Those within 0.3 eV can differ, since a flatter band nearby can outweigh that state.", "The rest of the states lies in shells that aren't named, such as most elements' outer s, or in no orbital, as between the atoms. Most metals' empty p shells aren't projected on, so their neighbours' counts and shares take in part of that weight.", "The remaining notes are on the crystal's structure and ground state.", "In a crystal of molecules, the gap in r²SCAN+rVV10 was typically 35 to 45% narrower than by G₀W₀ in our tests."], "caution": "Some of these results are doubtful; see the notes after them.", "structure": {"cell": {"a": 13.953, "b": 11.367, "c": 9.959}, "sites": [["Zn", "4a", 0, 0.2319, 0.0016], ["C", "4a", 0, 0.2574, 0.4416], ["C", "4a", 0, 0.4733, 0.3342], ["C", "8b", 0.0833, 0.4119, 0.3623], ["C", "8b", 0.19, 0.4362, 0.7594], ["C", "8b", 0.2148, 0.0679, 0.2332], ["C", "8b", 0.2433, 0.0984, 0.8419], ["N", "8b", 0.0851, 0.3054, 0.4162], ["N", "8b", 0.1734, 0.4597, 0.3279], ["N", "8b", 0.1758, 0.0334, 0.7856], ["H", "4a", 0, 0.1701, 0.4856], ["H", "4a", 0, 0.4394, 0.7915], ["H", "8b", 0.1061, 0.0599, 0.7764], ["H", "8b", 0.1342, 0.3738, 0.7371], ["H", "8b", 0.1723, 0.1334, 0.1826], ["H", "8b", 0.2339, 0.1826, 0.8903], ["Cl", "4a", 0, 0.0447, 0.076], ["Cl", "4a", 0, 0.2158, 0.7687], ["Cl", "8b", 0.1372, 0.3235, 0.0533]], "relaxed_in": "r²SCAN+rVV10", "starting_structure": "a measured one from the Crystallography Open Database"}, "values": {"filled_shells": {"Zn 3d": {"electrons_per_atom": 10.0, "centre_eV": -4.56, "lower_mark_eV": -4.7, "upper_mark_eV": -3.3}, "C 2p": {"electrons_per_atom": 2.5, "centre_eV": -5.09, "lower_mark_eV": -9.4, "upper_mark_eV": -0.6}, "N 2p": {"electrons_per_atom": 3.3, "centre_eV": -5.17, "lower_mark_eV": -10.2, "upper_mark_eV": -1.0}, "H 1s": {"electrons_per_atom": 0.6, "centre_eV": -6.6, "lower_mark_eV": -10.0, "upper_mark_eV": -4.6}, "Cl 3p": {"electrons_per_atom": 5.7, "centre_eV": -0.93, "lower_mark_eV": -2.8, "upper_mark_eV": -0.2}}, "shares_within_0.3_eV_of_the_valence_band_top_percent": {"Cl 3p": 69, "C 2p": 24, "Zn 3d": 4, "N 2p": 2, "the rest": 1}, "shares_within_0.3_eV_of_the_conduction_band_bottom_percent": {"C 2p": 61, "N 2p": 35, "the rest": 3}, "shares_of_the_highest_filled_state_percent": {"Cl 3p": 60, "C 2p": 33, "N 2p": 3, "Zn 3d": 3, "the rest": 1}, "shares_of_the_lowest_empty_state_percent": {"C 2p": 61, "N 2p": 35, "the rest": 4}}, "ground_state": {"method": "r²SCAN+rVV10", "program": "our DFT code", "energy_above_hull_meV_per_atom": 205, "magnetic_order": "none"}, "notes_on_the_results": {"notes": ["What a shell has below the lowest energy that is counted, as in the 2s bands of N, O and F, is left out, so its count can be short. That limit may run through a band here, so the marks and centres of N 2p may depend on it."]}, "run_times": {"this_property": ["Our DFT code, r²SCAN+rVV10 single point with density of states (62 atoms, 3×3×3 k-mesh, 294-point k-mesh for the density of states): 6.2 min on 16 vCPUs (Intel Xeon)."]}}